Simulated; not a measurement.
{"formula": "Na6PdP2", "space_group": "R-3m", "property": "spin–orbit splittings at the band edges", "method": {"name": "r²SCAN with spin–orbit coupling", "program": "dft", "known_error": "In our tests on 11 semiconductors with no atom heavier than tellurium, r²SCAN's split-off energies were typically 5% under the measured ones (in Carrier and Wei, arXiv:cond-mat/0403409), while its gaps are usually too narrow, and its spin splittings have had only one test against measurement (Sakano et al., arXiv:1205.3005)."}, "notes": ["The bands, and so the gap, were made self-consistent with spin–orbit coupling, with no atom moved.", "The crystal has an inversion, which with time reversal keeps every level twofold, so no band's spins are split.", "Coordinates of k are in the reciprocal axes of the conventional cell."], "values": {"r²SCAN_gap_without_the_coupling_eV": 0.54, "r²SCAN_gap_with_the_coupling_eV": 0.49, "valence_top_at": "zone-boundary point k = (0, 0, 1.5)", "conduction_bottom_at": "zone-boundary point k = (0.5, 0, 0.5)", "valence_spin_splitting_meV": 0, "valence_spin_splitting_coefficient_α_eV_Å": 0, "conduction_spin_splitting_meV": 0, "conduction_spin_splitting_coefficient_α_eV_Å": 0}, "structure": {"cell": {"a": 4.929, "c": 27.424}, "sites": [["Na", "6c", 0, 0, 0.1914], ["Na", "6c", 0, 0, 0.2984], ["Na", "6c", 0, 0, 0.4177], ["Pd", "3a", 0, 0, 0], ["P", "6c", 0, 0, 0.0875]], "relaxed_in": "r²SCAN", "starting_structure": "a calculated one from the Open Quantum Materials Database"}, "ground_state": {"method": "r²SCAN", "program": "dft", "energy_above_hull_meV_per_atom": 4, "magnetic_order": "none"}, "notes_on_the_results": {"notes": ["Without the coupling, neither edge is a threefold level that lies clear of the other bands, so no split-off energy is given.", "The remaining notes are on the crystal's structure and ground state.", "At its size, the gap in r²SCAN is typically 20 to 40% too narrow, by our tests, and can be under half the real one."]}, "run_times": {"this_property": ["r²SCAN+SOC single point with band energies (9 atoms, 100 k-points, with a search for the band edges over many further k-points): 8 s on 16 vCPUs (Intel Xeon)."]}}